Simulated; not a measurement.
{"formula": "C11H9ClN2O2", "space_group": "P-1", "property": "spin–orbit splittings at the band edges", "method": {"name": "r²SCAN with spin–orbit coupling", "program": "dft", "known_error": "In our tests on 11 semiconductors with no atom heavier than tellurium, r²SCAN's split-off energies were typically 5% under the measured ones (in Carrier and Wei, arXiv:cond-mat/0403409), while its gaps are usually too narrow, and its spin splittings have had only one test against measurement (Sakano et al., arXiv:1205.3005)."}, "notes": ["The bands, and so the gap, were made self-consistent with spin–orbit coupling, with no atom moved.", "The crystal has an inversion, which with time reversal keeps every level twofold, so no band's spins are split.", "Coordinates of k are in the reciprocal axes of the conventional cell.", "The remaining notes are on the crystal's structure and ground state.", "In a crystal of molecules, the gap in r²SCAN+rVV10 was typically 35 to 45% narrower than by G₀W₀ in our tests."], "structure": {"cell": {"a": 5.237, "b": 9.996, "c": 10.848, "alpha": 102.78, "beta": 104.35, "gamma": 105.02}, "sites": [["C", "2i", 0.0335, 0.0594, 0.2914], ["C", "2i", 0.0537, 0.4497, 0.6671], ["C", "2i", 0.0557, 0.692, 0.4183], ["C", "2i", 0.0586, 0.4932, 0.2278], ["C", "2i", 0.0674, 0.2645, 0.4783], ["C", "2i", 0.07, 0.1573, 0.8876], ["C", "2i", 0.1384, 0.0828, 0.7843], ["C", "2i", 0.1653, 0.9035, 0.0806], ["C", "2i", 0.2697, 0.1243, 0.2601], ["C", "2i", 0.2894, 0.7896, 0.4073], ["C", "2i", 0.3312, 0.0453, 0.1556], ["H", "2i", 0.1127, 0.5633, 0.8661], ["H", "2i", 0.1517, 0.4137, 0.2559], ["H", "2i", 0.2149, 0.9409, 0.5897], ["H", "2i", 0.2155, 0.5784, 0.2134], ["H", "2i", 0.2136, 0.8425, -0.001], ["H", "2i", 0.3222, 0.1336, 0.7614], ["H", "2i", 0.3168, 0.4896, 0.5794], ["H", "2i", 0.4044, 0.2337, 0.3164], ["H", "2i", 0.5155, 0.0966, 0.1327], ["O", "2i", 0.2708, 0.3556, 0.4686], ["O", "2i", 0.2674, 0.5442, 0.6573], ["N", "2i", 0.0485, 0.8738, 0.6041], ["N", "2i", 0.4834, 0.8723, 0.4011], ["Cl", "2i", 0.2932, 0.3328, 0.981]], "relaxed_in": "r²SCAN+rVV10", "starting_structure": "a measured one from the Crystallography Open Database"}, "values": {"r²SCAN_gap_without_the_coupling_eV": 3.19, "r²SCAN_gap_with_the_coupling_eV": 3.19, "valence_top_at": "near k = (−0.44, 0.62, 0.06)", "conduction_bottom_at": "zone-boundary point k = (0.5, −0.5, 0)", "valence_spin_splitting_meV": 0, "valence_spin_splitting_coefficient_α_eV_Å": 0, "conduction_spin_splitting_meV": 0, "conduction_spin_splitting_coefficient_α_eV_Å": 0}, "ground_state": {"method": "r²SCAN+rVV10", "program": "dft", "energy_above_hull_meV_per_atom": 276, "magnetic_order": "none"}, "notes_on_the_results": {"notes": ["Without the coupling, neither edge is a threefold level that lies clear of the other bands, so no split-off energy is given.", "The remaining notes are on the crystal's structure and ground state.", "Its volume ends 6% smaller than in the measured structure from which it began. The calculation leaves out thermal and zero-point expansion."]}, "run_times": {"this_property": ["r²SCAN single point, 2 runs (50 atoms): 7 s (24 k-points) and 30 s (96 k-points) on 16 vCPUs.", "r²SCAN single point with band energies, 3 runs (50 atoms, 24 k-points): from 7 s (bands at 15 k-points) to 24 s (bands at 81 k-points) on 16 vCPUs, summing to 46 s.", "r²SCAN+SOC single point with band energies (50 atoms, 24 k-points, with a search for the band edges over many further k-points): 21 s on 16 vCPUs (Intel Xeon).", "Together these used 28 vCPU-minutes."]}}